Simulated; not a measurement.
{"material": "amorphous Si₅₀Al₃₇Ca₁₃ oxynitride with 10% N", "family": "silicate glasses and oxynitrides", "design": {"base": "Si", "second": "Ca", "second_percent": 13, "third": "Al", "third_percent": 37, "fourth": null, "fourth_percent": 0, "nitrogen": 10}, "nominal_atomic_percent": {"Al": 14.2, "Ca": 4.99, "N": 6.16, "O": 55.45, "Si": 19.2}, "method": "One cell of this glass, which learned potentials quenched from the melt and DFT then relaxed. One cell's values scatter about the glass's. Springs kept the hot anions from pairing. So fast a quench leaves more disorder than a real glass has, and the composition may really crystallise or unmix. VASP then calculated the cells in r²SCAN+rVV10 at one k-point, without spin. A cell counts as relaxed if no force is over 0.15 eV/Å. A learned potential proposes how the ions follow a strain or a field, and directions in which it slides are pinned. That can leave one cell's modulus a fifth too high. The moduli are Voigt's averages, an upper bound. Neighbours are counted within 1.32 times the cation's usual distance to its three nearest anions, and their means are over the cations. The mean bond length averages each kind of bond's median. The formation energy is from the elements' crystals and molecules, whose runs had their own cutoff and k-meshes, with no correction. The electrons' responses are plain r²SCAN's. The spectrum is of independent electrons on a finer mesh, with the empty bands raised by HSE06's shift. Tauc's line is fitted where α is 30,000 to 200,000 per cm, and no gap is given where it ends well below the cells' lowest transitions. The index is at 633 nm, from ε∞ in a finite field, with that spectrum's dispersion.", "check_against_measurements": {"summary": "Against measurements on dense films and bulk glasses of oxides and oxynitrides, this method's mean error, and its root-mean-square error in a change, were: density 1% low and 5% (45 cases); Young's modulus 18% low and 21% (29 cases); index 1% high and 3% (34 cases); dielectric constant κ 3% low and 37% (76 cases); Tauc gap 13% low and 23% (31 cases, and 1 with no value). Over amorphous materials of all sorts, they were 1% high and 2% for 50 bond lengths, and 1% high and 13% for 53 coordination numbers. No formation energy or thermal conductivity was compared.", "properties": {"density": {"bar": "met", "least_change_taken_as_resolved": "12%"}, "Young's modulus": {"bar": "missed, with an error in a change of 21% (23% among films), against a bar of 11% and 64% for predicting no change", "least_change_taken_as_resolved": "26%"}, "refractive index": {"bar": "missed, with an error in a change of 4.1% among films, against a bar of 3.5% and 19% for predicting no change", "least_change_taken_as_resolved": "7%"}, "dielectric constant κ": {"bar": "missed, with an error in a change of 37% (45% among films), against a bar of 15% and 90% for predicting no change", "least_change_taken_as_resolved": "45%"}, "Tauc gap": {"bar": "missed, with an error in a change of 23%, against a bar of 9% and 39% for predicting no change", "least_change_taken_as_resolved": "26%"}, "mean bond length": {"bar": "missed, with an error in a change of 2.7% among films, against a bar of 2% and 22% for predicting no change", "least_change_taken_as_resolved": "4%"}, "mean coordination number": {"bar": "missed, with an error in a change of 13% (15% among films), against a bar of 10% and 69% for predicting no change", "least_change_taken_as_resolved": "17%"}}}, "atoms_in_the_cell": {"Al": 14, "Ca": 5, "N": 6, "O": 55, "Si": 19}, "density_g_per_cm3": 2.738, "youngs_modulus_gpa": 106.999, "mean_coordination": 4.5, "mean_bond_length_angstrom": 1.87, "formation_energy_ev_per_atom": -2.903, "bulk_modulus_gpa": 78.003, "shear_modulus_gpa": 42.08, "failures": [], "structure_from_the_learned_potential": {"cubic_cell_side_angstrom": 10.82, "positions_angstrom": {"Al": [[7.111, 4.52, 6.974], [1.954, 6.119, 3.269], [10.482, 10.22, 0.751], [6.787, 7.302, 2.976], [5.855, 3.284, 4.496], [7.853, 9.363, 4.08], [1.882, 1.564, 5.948], [6.464, 2.309, 0.045], [5.472, 8.28, 5.772], [10.563, 0.145, 3.874], [1.657, 7.935, 0.865], [4.864, 5.014, 1.921], [10.254, 4.736, 8.139], [9.949, 7.863, 2.427]], "Ca": [[10.703, 2.952, 2.062], [7.769, 10.198, 8.607], [3.764, 4.324, 6.419], [0.368, 8.334, 8.701], [6.677, 9.823, 1.098]], "N": [[3.94, 8.489, 4.414], [7.978, 1.913, 9.614], [7.536, 1.36, 1.22], [9.306, 9.75, 5.175], [0.238, 0.841, 5.613], [3.217, 0.288, 5.874]], "O": [[0.876, 7.132, 2.307], [8.834, 3.828, 7.483], [2.503, 2.908, 4.861], [3.721, 6.344, 2.769], [2.776, 0.279, 0.814], [8.933, 4.233, 1.737], [2.293, 7.103, 7.542], [4.288, 6.622, 9.183], [8.259, 7.899, 9.201], [6.572, 5.651, 2.417], [8.102, 8.358, 2.529], [9.665, 7.453, 0.686], [5.496, 8.126, 2.139], [5.11, 2.196, 5.641], [4.876, 1.693, 10.64], [2.321, 2.305, 10.076], [4.468, 3.938, 3.386], [7.112, 5.968, 7.856], [4.156, 8.937, 7.833], [8.839, 10.257, 10.716], [6.576, 3.029, 7.723], [2.929, 2.328, 2.191], [2.112, 6.067, 5.023], [2.785, 4.595, 8.902], [2.01, 6.715, 10.466], [9.945, 6.039, 9.274], [1.745, 4.43, 2.858], [0.792, 9.18, 10.773], [10.021, 10.039, 7.816], [7.17, 10.755, 3.348], [9.404, 1.383, 3.261], [10.326, 1.232, 0.549], [9.002, 7.383, 6.702], [0.54, 8.027, 6.079], [6.785, 7.975, 4.603], [2.321, 2.586, 7.38], [5.447, 10.263, 5.374], [0.386, 5.453, 6.876], [3.931, 5.039, 0.473], [7.697, 5.869, 0.028], [8.546, 1.145, 7.024], [0.321, 3.489, 8.937], [6.718, 8.571, 7.163], [6.206, 4.63, 5.508], [9.763, 7.283, 4.125], [2.976, 8.637, 1.754], [7.079, 2.609, 3.572], [10.351, 9.661, 2.449], [3.368, 0.054, 9.223], [1.219, 0.677, 3.01], [4.691, 6.801, 6.526], [3.865, 0.099, 3.201], [6.277, 3.87, 0.876], [5.834, 9.805, 9.836], [5.452, 0.433, 7.733]], "Si": [[2.658, 0.732, 2.336], [4.829, 0.753, 6.266], [8.761, 1.1, 0.072], [8.913, 6.773, 10.278], [9.828, 8.103, 5.496], [9.831, 0.117, 6.489], [3.874, 10.139, 4.631], [3.897, 7.346, 7.801], [3.384, 1.148, 10.415], [2.871, 3.385, 3.387], [1.879, 3.201, 8.815], [7.709, 7.415, 7.692], [7.562, 4.821, 1.268], [4.004, 7.997, 2.787], [4.732, 10.162, 8.754], [7.811, 1.368, 2.902], [8.047, 2.405, 7.988], [3.218, 5.726, 10.049], [1.321, 6.604, 6.3]]}}, "structure_relaxed_by_dft": {"cubic_cell_side_angstrom": 10.798, "positions_angstrom": {"Al": [[7.097, 4.522, 6.958], [1.953, 6.108, 3.26], [10.466, 10.199, 0.747], [6.783, 7.275, 2.982], [5.845, 3.293, 4.479], [7.816, 9.349, 4.085], [1.879, 1.562, 5.931], [6.447, 2.3, 0.036], [5.452, 8.26, 5.768], [10.546, 0.138, 3.872], [1.648, 7.922, 0.859], [4.856, 4.998, 1.908], [10.224, 4.728, 8.117], [9.931, 7.851, 2.433]], "Ca": [[10.689, 2.954, 2.06], [7.748, 10.183, 8.591], [3.773, 4.308, 6.423], [0.367, 8.331, 8.675], [6.684, 9.785, 1.088]], "N": [[3.93, 8.47, 4.406], [7.956, 1.905, 9.586], [7.53, 1.366, 1.212], [9.28, 9.729, 5.168], [0.232, 0.848, 5.608], [3.222, 0.296, 5.843]], "O": [[0.878, 7.132, 2.312], [8.809, 3.824, 7.452], [2.496, 2.905, 4.849], [3.717, 6.327, 2.755], [2.756, 0.27, 0.807], [8.921, 4.214, 1.719], [2.288, 7.079, 7.535], [4.276, 6.632, 9.191], [8.243, 7.896, 9.195], [6.565, 5.627, 2.421], [8.095, 8.339, 2.539], [9.651, 7.437, 0.696], [5.499, 8.105, 2.137], [5.105, 2.205, 5.628], [4.863, 1.674, 10.614], [2.312, 2.307, 10.059], [4.463, 3.927, 3.376], [7.092, 5.954, 7.867], [4.158, 8.919, 7.792], [8.821, 10.235, 10.699], [6.543, 3.038, 7.713], [2.93, 2.319, 2.182], [2.115, 6.058, 5.01], [2.779, 4.592, 8.871], [1.988, 6.69, 10.454], [9.912, 6.018, 9.256], [1.739, 4.421, 2.842], [0.795, 9.165, 10.74], [9.98, 10.023, 7.806], [7.148, 10.735, 3.33], [9.391, 1.375, 3.248], [10.32, 1.231, 0.546], [8.983, 7.367, 6.702], [0.54, 8.022, 6.076], [6.766, 7.952, 4.603], [2.322, 2.579, 7.364], [5.455, 10.241, 5.368], [0.374, 5.443, 6.855], [3.913, 5.001, 0.471], [7.668, 5.868, 0.033], [8.505, 1.145, 6.992], [0.31, 3.481, 8.918], [6.701, 8.561, 7.157], [6.196, 4.636, 5.494], [9.749, 7.256, 4.126], [2.976, 8.619, 1.738], [7.071, 2.615, 3.563], [10.341, 9.643, 2.445], [3.343, 0.046, 9.192], [1.242, 0.654, 3.039], [4.684, 6.77, 6.519], [3.895, 0.097, 3.176], [6.256, 3.861, 0.867], [5.814, 9.775, 9.819], [5.44, 0.444, 7.722]], "Si": [[2.664, 0.722, 2.333], [4.827, 0.756, 6.246], [8.751, 1.104, 0.066], [8.894, 6.764, 10.264], [9.804, 8.088, 5.493], [9.803, 0.124, 6.473], [3.885, 10.12, 4.612], [3.891, 7.327, 7.793], [3.367, 1.14, 10.39], [2.867, 3.38, 3.376], [1.871, 3.198, 8.795], [7.688, 7.403, 7.69], [7.543, 4.807, 1.264], [4.003, 7.984, 2.778], [4.716, 10.14, 8.731], [7.798, 1.37, 2.89], [8.015, 2.401, 7.964], [3.205, 5.711, 10.035], [1.317, 6.591, 6.287]]}}, "run_times": ["melt and quench on the learned potential PET-MAD-S 1.6 (with VASP's single points, to correct its pressure), 6 runs (99 atoms): 5,159 to 6,653 s each on 4 vCPUs (AMD EPYC).", "r²SCAN+rVV10 relaxation in VASP, 6 runs (99 atoms): 342 to 1,347 s each on 16 vCPUs (AMD EPYC).", "r²SCAN response to a field in VASP, 4 runs (99 atoms): 578 to 1,484 s each on 16 vCPUs (AMD EPYC, Intel Xeon).", "r²SCAN+rVV10 force constants in VASP, 4 runs (99 atoms): 532 to 841 s each on 16 vCPUs (AMD EPYC).", "r²SCAN+rVV10 elastic constants in VASP, 6 runs (99 atoms): 647 to 2,132 s each on 16 vCPUs (AMD EPYC).", "HSE06 levels in VASP, 4 runs (99 atoms): 92 to 153 s each on 16 vCPUs (AMD EPYC).", "r²SCAN optical spectrum in VASP, 4 runs (99 atoms): 392 to 985 s each on 16 vCPUs (AMD EPYC)."]}